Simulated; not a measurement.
{"formula": "MgHg4Te5", "space_group": "I-4m2", "property": "a calculation that gave no result", "of": {"calculation": "an absorption spectrum with spin–orbit coupling", "settings": {"gap": "HSE06", "wavelength": 589, "thickness": 500}}, "method": {"name": "an absorption spectrum with spin–orbit coupling, for the crystal as relaxed in r²SCAN+rVV10", "program": "dft"}, "notes": ["The remaining notes are on the crystal's structure and ground state.", "The ground state's two gaps alone don't show whether spin–orbit coupling has inverted the bands.", "With spin–orbit coupling a gap in r²SCAN+rVV10 is usually too narrow, unless the bands are inverted, so it needn't be nearer the real one than the gap without."], "caution": "The crystal's structure or ground state is in some doubt; see the notes after the results.", "structure": {"cell": {"a": 4.612, "c": 32.401}, "sites": [["Mg", "2a", 0, 0, 0], ["Hg", "4e", 0, 0, 0.1996], ["Hg", "4e", 0, 0, 0.401], ["Te", "2c", 0, 0.5, 0.25], ["Te", "4f", 0, 0.5, 0.0481], ["Te", "4f", 0, 0.5, 0.6493]], "relaxed_in": "r²SCAN+rVV10", "starting_structure": "a calculated one from the Materials Project"}, "ground_state": {"method": "r²SCAN+rVV10", "program": "dft", "energy_above_hull_meV_per_atom": 7, "magnetic_order": "none"}, "notes_on_the_results": {"notes": ["With spin–orbit coupling r²SCAN's bands have no gap, against 0.13 eV without it, and a metal's spectrum with the coupling hasn't been set up here.", "The remaining notes are on the crystal's structure and ground state.", "In r²SCAN+rVV10, a gap as narrow as this crystal's is often half the real one, or less."]}, "run_times": {"this_calculation": ["r²SCAN single point, 2 runs (10 atoms): 9 s (25 k-points) and 22 s (128 k-points) on 4 vCPUs (AMD EPYC).", "r²SCAN single point with band energies, 3 runs (10 atoms, 81 k-points): from 16 s (bands at 3 k-points) to 40 s (bands at 53 k-points) on 4 vCPUs (AMD EPYC), summing to 72 s.", "r²SCAN+SOC single point with band energies (10 atoms, 49 k-points, with a search for the band edges over many further k-points): 3.3 min on 16 vCPUs (AMD EPYC).", "Together these used 60 vCPU-minutes."]}}